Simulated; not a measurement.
{"formula": "RbZn(HSeO3)2Br", "space_group": "P2/c", "property": "Seebeck coefficient against doping and temperature", "of": {"carriers": "holes"}, "method": {"name": "Boltzmann equation at a constant relaxation time, on r²SCAN's bands with spin–orbit coupling", "program": "The DFT code and BoltzTraP2 26.3.1", "known_error": "In our only tests with gaps over 1 eV in r²SCAN, on three oxides and TiCoSb, whose gaps reach 2.2 eV, it fell short of all 14 measured coefficients, typically by a third. Our checks add no k-points between the lines that a note describes, so a value can occasionally be off by several times what they show, above all where many bands cross near an edge, as in a supercell."}, "notes": ["Each mass is that of one parabolic band with as many holes and the same conductivity or Seebeck coefficient.", "The values without an axis are for grains of all orientations side by side. In so low a symmetry the axes are the conductivity's principal ones, which are found anew at each doping and temperature.", "While one sign of carrier conducts, the coefficient depends on how the relaxation time changes with energy, and not on its length. The second set of values has scattering in proportion to the density of states, which in doped crystals missed measurements by more, nearly always falling short, and sometimes had the wrong sign.", "The highest power factor is sought among the dopings of 10¹⁷ to 10²¹ per cm³ that give the coefficient the carriers' own sign, and leave the Fermi level within 0.5 eV of the gap.", "Doping only moves the Fermi level in the static crystal's bands, which is crude at 10²¹ per cm³. Phonon drag and polarons are left out, and whether the crystal can be so doped or so heated isn't calculated.", "The remaining notes are on the crystal's structure and ground state.", "The gap in r²SCAN is typically 20 to 30% too narrow, by our tests."], "structure": {"cell": {"a": 6.489, "b": 6.264, "c": 10.732, "beta": 103.35}, "sites": [["Rb", "2e", 0, 0.167, 0.25], ["Zn", "2f", 0.5, 0.5521, 0.25], ["H", "4g", 0.0667, 0.3421, 0.59], ["Se", "4g", 0.295, 0.3157, 0.9869], ["Br", "2f", 0.5, 0.9436, 0.25], ["O", "4g", 0.035, 0.2203, 0.9239], ["O", "4g", 0.2464, 0.4534, 0.1145], ["O", "4g", 0.3133, 0.4879, 0.3827]], "relaxed_in": "r²SCAN", "starting_structure": "a calculated one from the Materials Project"}, "values": {"net_doping_per_cm3": [1e+18, 1e+19, 1e+20, 1e+21], "seebeck_coefficient_microvolt_per_K": {"300 K": [663, 465, 271, 96], "600 K": [730, 531, 333, 136], "900 K": [758, 560, 361, 161]}, "seebeck_coefficient_with_scattering_by_density_of_states_microvolt_per_K": {"300 K": [586, 388, 199, 61], "600 K": [687, 488, 292, 111], "900 K": [730, 532, 334, 140]}, "seebeck_coefficient_by_axis_microvolt_per_K": {"best conducting": {"300 K": [674, 476, 283, 104], "600 K": [736, 538, 340, 140], "900 K": [762, 564, 365, 164]}, "second": {"300 K": [644, 446, 253, 84], "600 K": [719, 521, 323, 129], "900 K": [752, 553, 355, 156]}, "third": {"300 K": [666, 468, 273, 91], "600 K": [728, 529, 331, 132], "900 K": [757, 558, 360, 159]}}, "conductivity_over_relaxation_time_1e18_per_ohm_m_s": {"300 K": [0.0088, 0.088, 0.85, 6.7], "600 K": [0.006, 0.06, 0.58, 4.9], "900 K": [0.0043, 0.043, 0.42, 3.6]}, "conductivity_over_relaxation_time_by_axis_1e18_per_ohm_m_s": {"best conducting": {"300 K": [0.013, 0.13, 1.2, 11], "600 K": [0.0092, 0.092, 0.91, 7.8], "900 K": [0.0068, 0.068, 0.67, 5.8]}, "second": {"300 K": [0.0088, 0.088, 0.83, 5.6], "600 K": [0.0053, 0.053, 0.51, 4.1], "900 K": [0.0036, 0.036, 0.36, 3.0]}, "third": {"300 K": [0.005, 0.05, 0.49, 3.8], "600 K": [0.0034, 0.034, 0.33, 2.7], "900 K": [0.0024, 0.024, 0.24, 2.0]}}, "fermi_level_below_the_valence_band_top_eV": {"300 K": [-0.13, -0.07, -0.01, 0.07], "600 K": [-0.33, -0.21, -0.09, 0.05], "900 K": [-0.55, -0.37, -0.19, 0.0]}, "conductivity_mass_in_electron_masses": {"300 K": [3.2, 3.2, 3.3, 4.2], "600 K": [4.7, 4.7, 4.8, 5.8], "900 K": [6.6, 6.6, 6.7, 7.8]}, "seebeck_mass_in_electron_masses": {"300 K": [3.7, 3.7, 3.8, 3.4], "600 K": [3.1, 3.1, 3.1, 2.6], "900 K": [2.6, 2.6, 2.6, 2.3]}, "highest_power_factor_over_relaxation_time_1e10_W_per_m_K2_s": {"300 K": 8.3, "600 K": 10, "900 K": 9.9}, "doping_at_that_power_factor_per_cm3": {"300 K": 4e+20, "600 K": 5e+20, "900 K": 7e+20}, "seebeck_coefficient_at_that_power_factor_microvolt_per_K": {"300 K": 169, "600 K": 192, "900 K": 198}, "gap_of_these_bands_eV": 4.66}, "ground_state": {"method": "r²SCAN", "program": "dft", "energy_above_hull_meV_per_atom": 0, "magnetic_order": "none"}, "notes_on_the_results": {"notes": ["The bands have a gap of 4.66 eV, against a gap of 4.69 eV without spin–orbit coupling.", "Within 0.3 eV of their top, the valence bands have maxima at the zone-boundary point k = (0, 0.5, 0) (one valley), at the zone-boundary point k = (0.5, 0, 0) (one valley, 0.03 eV lower) and at the zone-boundary point k = (0.5, 0, −0.5) (one valley, 0.22 eV lower). Here k is in the reciprocal axes of the conventional cell. Valleys with a barrier of under 15 meV between them count as one. Where two bands cross, the interpolation can make the crossing look like a valley.", "The sums count the calculated bands' states within 1.2 eV of the band edges, with BoltzTraP2's limit on the Fermi function's argument (fd._FD_XMAX) set to 60. For the second set, our script finds the mean squared velocity at each energy in bins of 0.005 meV, on up to eight randomly shifted k-meshes.", "BoltzTraP2 interpolated the bands from 306 k-points that symmetry leaves distinct, and misses further points near the edges by about 1 meV. The crystal's lattice planes lie up to 10.4 Å apart, so each k-point near a band edge was put on a line of 12 across the zone, at right angles to those planes. As a check, the sums were repeated with lines of half as many, and with a Fourier series that is smoother from one line to the next, each time with other random shifts. That changes the given tables of Seebeck coefficients and conductivities by 2% or less, with a coefficient's size taken as at least 86 μV/K and at most 500."]}, "run_times": {"this_property": ["r²SCAN+SOC single point with band energies, 2 runs (26 atoms, 24 k-points): 18 s (bands at 32 k-points) and 72 s (bands at 108 k-points) on 16 vCPUs (AMD EPYC).", "r²SCAN+SOC single point with band energies, 2 runs (26 atoms, 24 k-points, bands at 106 k-points): 2.0 to 2.2 min each on 16 vCPUs (Intel Xeon).", "BoltzTraP2, band interpolation and Boltzmann transport, 3 runs (26 atoms, 20 bands): from 19 s (156 irreducible k-points) to 21 s (306 irreducible k-points) on 4 vCPUs (AMD EPYC), summing to 60 s.", "BoltzTraP2, band interpolation and search for valleys (26 atoms, 20 bands, 100 irreducible k-points): 2 s on 4 vCPUs (AMD EPYC).", "Together these used 95 vCPU-minutes."]}}